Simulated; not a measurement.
{"formula": "LiSrP", "space_group": "P6_3/mmc", "property": "phonon spectrum", "method": {"name": "harmonic phonons by finite displacements in r²SCAN", "program": "The DFT code for the forces and phonopy 4.13 for the interpolation, with our own scripts for the force constants and sums", "known_error": "In our tests of r²SCAN on insulators without moments, the highest optical frequency at Γ, without any longitudinal shift, was typically 1.3% from the measured one (91 crystals) and the entropy at 298 K 1.2% (62), with nine in ten within about 6 and 4%, but one soft polar mode was 30% too low."}, "notes": ["The force constants are from frozen waves at 8 distinct wavevectors, on a superlattice that is at least 16 Å across.", "The LO–TO splitting is from Born charges and ε∞ found by perturbation theory with r²SCAN.", "The optical frequencies at Γ are without the shift of the longitudinal modes.", "The sums over the modes are given whether or not the crystal survives to each temperature, and leave out anharmonicity and thermal expansion.", "An instability between the calculated wavevectors could be missed, as could a weak one to a uniform strain.", "The Debye temperature is that of a Debye spectrum with the same mean frequency, and can lie far from the usual one, which rests on the sound waves.", "The dispersion's lines are in the reciprocal axes of the conventional cell, and run from Γ up to the wave that doubles the primitive cell. A point with * is interpolated, which is least sure for the lowest branches, and can make a real mode imaginary. At ζ = 0 the longitudinal modes have their shift for that direction.", "The remaining notes are on the crystal's structure and ground state.", "The gap in r²SCAN is typically 20 to 30% too narrow, by our tests."], "values": {"has_imaginary_modes": false, "highest_frequency_cm-1": 447, "optical_frequencies_at_gamma_cm-1": [93, 93, 131, 162, 162, 166, 166, 170, 181, 281, 299, 407, 407, 409, 409], "highest_longitudinal_frequency_at_gamma_cm-1": 447, "frequencies_at_zone_boundary_cm-1": {"M": [57, 92, 97, 100, 115, 140, 155, 162, 188, 189, 249, 269, 278, 298, 398, 400, 407, 418], "A": [66, 66, 66, 66, 98, 98, 165, 165, 165, 165, 224, 224, 302, 302, 408, 408, 408, 408], "L": [96, 96, 102, 102, 107, 107, 158, 158, 188, 188, 260, 260, 294, 294, 399, 399, 414, 414]}, "dispersion_cm-1": {"(ζ, 0, 0)": {"ζ = 0": [0, 0, 0, 93, 93, 131, 162, 162, 166, 170, 181, 225, 281, 299, 407, 407, 409, 447], "ζ = 1/8*": [38, 40, 63, 87, 94, 133, 159, 164, 172, 180, 182, 227, 280, 299, 406, 407, 409, 443], "ζ = 1/4": [66, 69, 77, 97, 110, 137, 138, 173, 180, 183, 215, 238, 279, 299, 401, 404, 411, 434], "ζ = 3/8*": [61, 86, 91, 99, 120, 134, 146, 172, 183, 189, 240, 258, 278, 298, 398, 402, 408, 424], "ζ = 1/2": [57, 92, 97, 100, 115, 140, 155, 162, 188, 189, 249, 269, 278, 298, 398, 400, 407, 418]}, "(ζ, ζ, 0)": {"ζ = 0": [0, 0, 0, 93, 93, 131, 162, 162, 166, 170, 181, 225, 281, 299, 407, 407, 409, 447], "ζ = 1/6*": [72, 76, 80, 97, 116, 130, 140, 178, 186, 193, 219, 238, 279, 298, 402, 404, 411, 428], "ζ = 1/4": [71, 89, 98, 101, 116, 128, 148, 166, 208, 220, 239, 252, 281, 295, 398, 401, 407, 412], "ζ = 1/3*": [83, 83, 98, 113, 118, 118, 155, 155, 222, 241, 241, 251, 288, 288, 396, 402, 403, 403], "ζ = 1/2": [57, 92, 97, 100, 115, 140, 155, 162, 188, 189, 249, 269, 278, 298, 398, 400, 407, 418]}, "(0, 0, ζ)": {"ζ = 0": [0, 0, 0, 93, 93, 162, 162, 166, 166, 170, 181, 238, 299, 305, 407, 407, 409, 409], "ζ = 1/8*": [18, 18, 26, 91, 91, 158, 163, 163, 166, 166, 191, 237, 299, 305, 407, 407, 409, 409], "ζ = 1/4*": [36, 36, 51, 86, 86, 140, 163, 163, 166, 166, 204, 234, 300, 304, 407, 407, 409, 409], "ζ = 3/8*": [52, 52, 75, 77, 77, 120, 164, 164, 166, 166, 215, 230, 301, 304, 408, 408, 408, 408], "ζ = 1/2": [66, 66, 66, 66, 98, 98, 165, 165, 165, 165, 224, 224, 302, 302, 408, 408, 408, 408]}}, "density_of_states": {"bin_width_cm-1": 25, "percent_of_modes": [0, 1, 5, 15, 10, 4, 10, 8, 5, 6, 3, 11, 0, 0, 0, 4, 17, 1]}, "mean_frequency_cm-1": 221, "mean_frequency_by_element_cm-1": {"Li": 350, "Sr": 108, "P": 205}, "debye_temperature_of_the_mean_frequency_K": 424, "widest_gap_cm-1": 91, "branch_groups": [{"branches": 12, "range_cm-1": [0, 269], "kinetic_energy_percent": {"Sr": 49, "P": 46}}, {"branches": 2, "range_cm-1": [278, 305], "kinetic_energy_percent": {"Li": 88}}, {"branches": 4, "range_cm-1": [396, 447], "kinetic_energy_percent": {"Li": 91}}], "zero_point_energy_meV_per_atom": 41.1, "vibrational_free_energy_meV_per_atom": {"50 K": 41, "100 K": 38, "200 K": 22, "298 K": -3, "600 K": -122, "1000 K": -337}, "vibrational_entropy_J_per_K_mol_atoms": {"50 K": 2.6, "100 K": 9.0, "200 K": 20.4, "298 K": 28.8, "600 K": 45.2, "1000 K": 57.7}, "isochoric_heat_capacity_J_per_K_mol_atoms": {"50 K": 5.7, "100 K": 12.8, "200 K": 19.8, "298 K": 22.3, "600 K": 24.2, "1000 K": 24.7}, "isochoric_specific_heat_at_298_K_J_per_g_K": 0.532, "mean_on_site_force_constant_N_per_m": {"Li": 53, "Sr": 72, "P": 84}, "rms_displacement_along_one_axis_at_298_K_Å": {"Li": 0.131, "Sr": 0.1, "P": 0.093}, "rms_displacement_along_one_axis_at_0_K_Å": {"Li": 0.089, "Sr": 0.045, "P": 0.054}, "rms_displacement_by_axis_at_298_K_Å": {"Li": {"c": 0.166, "perpendicular to c": 0.11}, "Sr": {"c": 0.095, "perpendicular to c": 0.103}, "P": {"c": 0.108, "perpendicular to c": 0.084}}}, "structure": {"cell": {"a": 4.373, "c": 8.047}, "sites": [["Li", "2c", "1/3", "2/3", 0.25], ["Sr", "2a", 0, 0, 0], ["P", "2d", "1/3", "2/3", 0.75]], "relaxed_in": "r²SCAN", "starting_structure": "a calculated one from the Materials Project"}, "ground_state": {"method": "r²SCAN", "program": "dft", "energy_above_hull_meV_per_atom": 0, "magnetic_order": "none"}, "notes_on_the_results": {"notes": ["The zone's boundary is listed only where a wave doubles the cell. The softest mode there has 78% of its kinetic energy on Sr and 15% on Li. Li moves furthest."]}, "run_times": {"this_property": ["r²SCAN single point, 16 runs: from 6 s (6 atoms, 192 k-points) to 51 s (12 atoms, 96 k-points) on 4 vCPUs (AMD EPYC), summing to 6.3 min.", "r²SCAN single point, 12 runs (24 atoms, 48 k-points): 18 to 28 s each on 16 vCPUs (AMD EPYC), summing to 4.5 min.", "r²SCAN DFPT permittivity and Born charges with their ground state (6 atoms, 144 k-points, 405-point k-mesh for the density and further k-points of its own for the field's response): 29 s on 4 vCPUs (AMD EPYC).", "phonopy, phonon spectrum and thermal properties from given force constants (6 atoms): 3 s on 4 vCPUs (AMD EPYC).", "phonopy, phonon density of states from given force constants (6 atoms): 2 s on 4 vCPUs (AMD EPYC).", "phonopy, phonon dispersion from given force constants (6 atoms): 2 s on 4 vCPUs (AMD EPYC).", "Together these used 99 vCPU-minutes."]}}